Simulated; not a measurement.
{"series": "On fluorinated α-Al₂O₃(0001), with 15.3 F per nm², one Al atom takes 2 of an anionic ligand in exchange for the surface's halide", "what_changes": "the ligand", "about": "These values are gathered from the members' own records, and the series may have further members that aren't given here. A pair of members is compared in the methods that have both. The methods disagree on it if two put it in opposite orders, each by more than any stated margin, and it's otherwise too close to tell if one is within that margin. Signs are counted likewise. A percentage is null where the mean size is within the margin. Agreement between methods doesn't show that they're right.", "quantities": [{"quantity": "the energy to take up the last ligand from its acid, in eV", "methods_and_checks": ["A model of a step in thermal atomic layer etching. Materials and reagents are varied systematically, so this pair needn't be a known or workable etch. Each value is the energy of its equation's right side less the left, so a large positive one is a very unfavourable step. What isn't in square brackets is a gas. Each gas is the one written molecule, though some would condense or form dimers, as those of Al and Ga do strongly. Plane-wave PAW DFT, with no zero-point terms. Learned potentials proposed the structures, r²SCAN+rVV10 converged them, and any other method is a single point on those. RPBE has no dispersion term, so can put a state that dispersion binds, as it does a large adsorbed molecule, far too high. This sort missed our check against the temperatures at which chlorosilanes and TiCl₄ begin to etch fluoride powders, which tests only an order. Over 17 cases, the energy of an atom's whole removal from one flat face in r²SCAN+rVV10 put 28 of 38 like pairs (74%) in the measured order, where the mark was 75% and chance gives 50%. Those cases rest on seven slabs, and no other ligand or sort of surface was tested. With two or more ligands on the atom, one search alone can miss a far lower form. "], "members": [{"member": "Br", "note": "[Al with 1 Br] + HBr → [Al with 2 Br] + HF. With 2 Br, 1 of the surface's own O has changed site. That state's energy includes this, on which the methods can differ much. With 2 Br, the Al atom has moved 2.7 Å from its site, and is already partly removed. By a learned potential, the surface with 2 Br on its Al atom and 2 F fewer is metastable by about 0.3 eV. Its own record lists a doubt.", "r²SCAN+rVV10": 1.66, "HSE06-D3(BJ)": 1.55, "rev-vdW-DF2": 1.35, "RPBE": 0.78, "ωB97M-V": 1.59}, {"member": "CF₃COO", "note": "[Al with 1 CF₃COO] + CF₃COOH → [Al with 2 CF₃COO] + HF. By a learned potential, the surface with 2 CF₃COO on its Al atom and 2 F fewer is metastable by about 0.7 eV. Its own record lists a doubt.", "r²SCAN+rVV10": 0.93, "HSE06-D3(BJ)": 0.98, "rev-vdW-DF2": 1.01, "RPBE": 1.79, "ωB97M-V": 0.84}, {"member": "CH₃", "note": "[Al with 1 CH₃] + CH₄ → [Al with 2 CH₃] + HF. Its own record lists a doubt.", "r²SCAN+rVV10": 3.3, "HSE06-D3(BJ)": 3.06, "rev-vdW-DF2": 3.14, "RPBE": 3.35, "ωB97M-V": 3.18}, {"member": "CH₃COO", "note": "[Al with 1 CH₃COO] + CH₃COOH → [Al with 2 CH₃COO] + HF. With 2 CH₃COO, the Al atom has moved 1.6 Å from its site, and is already partly removed. Its own record lists a doubt.", "r²SCAN+rVV10": 0.62, "HSE06-D3(BJ)": 0.7, "rev-vdW-DF2": 0.54, "RPBE": 1.06, "ωB97M-V": 0.51}, {"member": "Cl", "note": "[Al with 1 Cl] + HCl → [Al with 2 Cl] + HF. Its own record lists a doubt.", "r²SCAN+rVV10": 1.34, "HSE06-D3(BJ)": 1.12, "rev-vdW-DF2": 1.27, "ωB97M-V": 1.25}, {"member": "C₂H₅", "note": "[Al with 1 C₂H₅] + C₂H₆ → [Al with 2 C₂H₅] + HF. Its own record lists a doubt.", "r²SCAN+rVV10": 3.58, "HSE06-D3(BJ)": 3.34, "rev-vdW-DF2": 3.43, "RPBE": 3.92, "ωB97M-V": 3.45}, {"member": "H", "note": "[Al with 1 H] + H₂ → [Al with 2 H] + HF. Its own record lists a doubt.", "r²SCAN+rVV10": 2.21, "HSE06-D3(BJ)": 1.93, "rev-vdW-DF2": 2.0, "RPBE": 1.7, "ωB97M-V": 2.12}, {"member": "HCOO", "note": "[Al with 1 HCOO] + HCOOH → [Al with 2 HCOO] + HF. Its own record lists a doubt.", "r²SCAN+rVV10": 0.69, "HSE06-D3(BJ)": 0.63, "rev-vdW-DF2": 0.69, "RPBE": 1.15, "ωB97M-V": 0.6}, {"member": "I", "note": "[Al with 1 I] + HI → [Al with 2 I] + HF. With 2 I, 1 of the surface's own O has changed site. That state's energy includes this, on which the methods can differ much. With 2 I, the Al atom has moved 2.8 Å from its site, and is already partly removed. Its own record lists a doubt.", "r²SCAN+rVV10": 1.55, "HSE06-D3(BJ)": 1.38, "rev-vdW-DF2": 1.24, "RPBE": 0.64, "ωB97M-V": 1.48}, {"member": "Me₂amd", "note": "[Al with 1 Me₂amd] + H(Me₂amd) → [Al with 2 Me₂amd] + HF. With 1 Me₂amd, 1 of the surface's own O has changed site. That state's energy includes this, on which the methods can differ much. With 1 Me₂amd, the Al atom has moved 2.5 Å from its site, and is already partly removed. With 2 Me₂amd, the Al atom has moved 3.0 Å from its site, and is already partly removed. Me₂amd is N,N'-dimethylacetamidinate. Its own record lists a doubt.", "r²SCAN+rVV10": 0.88, "HSE06-D3(BJ)": 0.61, "rev-vdW-DF2": 0.71, "RPBE": 1.35, "ωB97M-V": 0.75}, {"member": "NH₂", "note": "[Al with 1 NH₂] + NH₃ → [Al with 2 NH₂] + HF. Its own record lists a doubt.", "r²SCAN+rVV10": 0.97, "HSE06-D3(BJ)": 0.79, "rev-vdW-DF2": 0.88, "RPBE": 1.09, "ωB97M-V": 0.88}, {"member": "NMe₂", "note": "[Al with 1 NMe₂] + HNMe₂ → [Al with 2 NMe₂] + HF. With 2 NMe₂, 1 of the surface's own O has changed site. That state's energy includes this, on which the methods can differ much. With 2 NMe₂, the Al atom has moved 2.7 Å from its site, and is already partly removed. NMe₂ is dimethylamide. By a learned potential, the surface with 2 NMe₂ on its Al atom and 2 F fewer is metastable by about 0.4 eV. Its own record lists a doubt.", "r²SCAN+rVV10": 2.7, "HSE06-D3(BJ)": 2.62, "rev-vdW-DF2": 2.27, "RPBE": 1.95, "ωB97M-V": 2.55}, {"member": "OCH₃", "note": "[Al with 1 OCH₃] + CH₃OH → [Al with 2 OCH₃] + HF. Its own record lists a doubt.", "r²SCAN+rVV10": 0.3, "HSE06-D3(BJ)": 0.23, "rev-vdW-DF2": 0.28, "RPBE": 0.72, "ωB97M-V": 0.21}, {"member": "OH", "note": "[Al with 1 OH] + H₂O → [Al with 2 OH] + HF. Its own record lists a doubt.", "r²SCAN+rVV10": 0.32, "HSE06-D3(BJ)": 0.24, "rev-vdW-DF2": 0.29, "RPBE": 0.43, "ωB97M-V": 0.27}, {"member": "OiPr", "note": "[Al with 1 OiPr] + iPrOH → [Al with 2 OiPr] + HF. OiPr is isopropoxide. By a learned potential, the surface with 2 OiPr on its Al atom and 2 F fewer is metastable by about 0.6 eV. Its own record lists a doubt.", "r²SCAN+rVV10": 0.97, "HSE06-D3(BJ)": 0.87, "rev-vdW-DF2": 0.95, "RPBE": 1.82, "ωB97M-V": 0.83}, {"member": "SCH₃", "note": "[Al with 1 SCH₃] + CH₃SH → [Al with 2 SCH₃] + HF. By a learned potential, the surface with 2 SCH₃ on its Al atom and 2 F fewer is metastable by about 0.2 eV. Its own record lists a doubt.", "r²SCAN+rVV10": 2.01, "HSE06-D3(BJ)": 1.66, "rev-vdW-DF2": 1.89, "RPBE": 2.39, "ωB97M-V": 1.9}, {"member": "acac", "note": "[Al with 1 acac] + Hacac → [Al with 2 acac] + HF. With 2 acac, the Al atom has moved 3.1 Å from its site, and is already partly removed. acac is acetylacetonate. By a learned potential, the surface with 2 acac on its Al atom and 2 F fewer is metastable by about 0.6 eV. Its own record lists a doubt.", "r²SCAN+rVV10": 0.48, "HSE06-D3(BJ)": 0.38, "rev-vdW-DF2": 0.19, "RPBE": 0.08, "ωB97M-V": 0.41}, {"member": "acnac", "note": "[Al with 1 acnac] + Hacnac → [Al with 2 acnac] + HF. With 1 acnac, 1 of the surface's own O has changed site. That state's energy includes this, on which the methods can differ much. With 1 acnac, the Al atom has moved 2.5 Å from its site, and is already partly removed. With 2 acnac, the Al atom has moved 3.0 Å from its site, and is already partly removed. acnac is 4-iminopent-2-en-2-olate. Its own record lists a doubt.", "r²SCAN+rVV10": 0.21, "HSE06-D3(BJ)": -0.07, "rev-vdW-DF2": 0.11, "RPBE": 0.92, "ωB97M-V": 0.04}, {"member": "dmae", "note": "[Al with 1 dmae] + Hdmae → [Al with 2 dmae] + HF. dmae is 2-dimethylaminoethoxide. By a learned potential, the surface with 2 dmae on its Al atom and 2 F fewer is metastable by about 0.3 eV. Its own record lists a doubt.", "r²SCAN+rVV10": 0.53, "HSE06-D3(BJ)": 0.41, "rev-vdW-DF2": 0.52, "RPBE": 1.43, "ωB97M-V": 0.37}, {"member": "hfac", "note": "[Al with 1 hfac] + Hhfac → [Al with 2 hfac] + HF. With 2 hfac, the Al atom has moved 3.1 Å from its site, and is already partly removed. hfac is hexafluoroacetylacetonate. Its own record lists a doubt.", "r²SCAN+rVV10": 0.46, "HSE06-D3(BJ)": 0.52, "rev-vdW-DF2": 0.21, "RPBE": 0.15, "ωB97M-V": 0.49}]}, {"quantity": "the energy for the atom to leave with its ligands, in eV", "methods_and_checks": ["A model of a step in thermal atomic layer etching. Materials and reagents are varied systematically, so this pair needn't be a known or workable etch. Each value is the energy of its equation's right side less the left, so a large positive one is a very unfavourable step. What isn't in square brackets is a gas. Each gas is the one written molecule, though some would condense or form dimers, as those of Al and Ga do strongly. Plane-wave PAW DFT, with no zero-point terms. Learned potentials proposed the structures, r²SCAN+rVV10 converged them, and any other method is a single point on those. RPBE has no dispersion term, so can put a state that dispersion binds, as it does a large adsorbed molecule, far too high. This sort missed our check against the temperatures at which chlorosilanes and TiCl₄ begin to etch fluoride powders, which tests only an order. Over 17 cases, the energy of an atom's whole removal from one flat face in r²SCAN+rVV10 put 28 of 38 like pairs (74%) in the measured order, where the mark was 75% and chance gives 50%. Those cases rest on seven slabs, and no other ligand or sort of surface was tested. With two or more ligands on the atom, one search alone can miss a far lower form. "], "members": [{"member": "Br", "note": "[Al with 2 Br] → [vacancy] + AlFBr₂. With 2 Br, 1 of the surface's own O has changed site. That state's energy includes this, on which the methods can differ much. With 2 Br, the Al atom has moved 2.7 Å from its site, and is already partly removed. By a learned potential, the surface with 2 Br on its Al atom and 2 F fewer is metastable by about 0.3 eV. Its own record lists a doubt.", "r²SCAN+rVV10": 2.19, "HSE06-D3(BJ)": 2.16, "rev-vdW-DF2": 1.74, "RPBE": 0.43, "ωB97M-V": 2.18}, {"member": "CF₃COO", "note": "[Al with 2 CF₃COO] → [vacancy] + AlF(CF₃COO)₂. By a learned potential, the surface with 2 CF₃COO on its Al atom and 2 F fewer is metastable by about 0.7 eV. Its own record lists a doubt.", "r²SCAN+rVV10": 3.0, "HSE06-D3(BJ)": 2.74, "rev-vdW-DF2": 2.18, "RPBE": -0.56, "ωB97M-V": 3.02}, {"member": "CH₃", "note": "[Al with 2 CH₃] → [vacancy] + AlF(CH₃)₂. Its own record lists a doubt.", "r²SCAN+rVV10": 2.34, "HSE06-D3(BJ)": 2.29, "rev-vdW-DF2": 1.63, "RPBE": -0.39, "ωB97M-V": 2.25}, {"member": "CH₃COO", "note": "[Al with 2 CH₃COO] → [vacancy] + AlF(CH₃COO)₂. With 2 CH₃COO, the Al atom has moved 1.6 Å from its site, and is already partly removed. Its own record lists a doubt.", "r²SCAN+rVV10": 3.1, "HSE06-D3(BJ)": 2.86, "rev-vdW-DF2": 2.5, "RPBE": 0.12, "ωB97M-V": 3.16}, {"member": "Cl", "note": "[Al with 2 Cl] → [vacancy] + AlFCl₂. Its own record lists a doubt.", "r²SCAN+rVV10": 2.8, "HSE06-D3(BJ)": 2.85, "rev-vdW-DF2": 2.11, "RPBE": 0.06, "ωB97M-V": 2.78}, {"member": "C₂H₅", "note": "[Al with 2 C₂H₅] → [vacancy] + AlF(C₂H₅)₂. Its own record lists a doubt.", "r²SCAN+rVV10": 2.01, "HSE06-D3(BJ)": 1.97, "rev-vdW-DF2": 1.28, "RPBE": -1.13, "ωB97M-V": 1.96}, {"member": "H", "note": "[Al with 2 H] → [vacancy] + AlH₂F. Its own record lists a doubt.", "r²SCAN+rVV10": 3.91, "HSE06-D3(BJ)": 3.86, "rev-vdW-DF2": 3.3, "RPBE": 2.15, "ωB97M-V": 3.7}, {"member": "HCOO", "note": "[Al with 2 HCOO] → [vacancy] + AlF(HCOO)₂. Its own record lists a doubt.", "r²SCAN+rVV10": 3.31, "HSE06-D3(BJ)": 3.22, "rev-vdW-DF2": 2.62, "RPBE": 0.46, "ωB97M-V": 3.32}, {"member": "I", "note": "[Al with 2 I] → [vacancy] + AlFI₂. With 2 I, 1 of the surface's own O has changed site. That state's energy includes this, on which the methods can differ much. With 2 I, the Al atom has moved 2.8 Å from its site, and is already partly removed. Its own record lists a doubt.", "r²SCAN+rVV10": 2.03, "HSE06-D3(BJ)": 2.08, "rev-vdW-DF2": 1.6, "RPBE": 0.27, "ωB97M-V": 2.06}, {"member": "Me₂amd", "note": "[Al with 2 Me₂amd] → [vacancy] + AlF(Me₂amd)₂. With 2 Me₂amd, the Al atom has moved 3.0 Å from its site, and is already partly removed. Its own record lists a doubt.", "r²SCAN+rVV10": 2.24, "HSE06-D3(BJ)": 2.26, "rev-vdW-DF2": 1.92, "RPBE": 0.14, "ωB97M-V": 2.32}, {"member": "NH₂", "note": "[Al with 2 NH₂] → [vacancy] + AlF(NH₂)₂. Its own record lists a doubt.", "r²SCAN+rVV10": 4.97, "HSE06-D3(BJ)": 4.94, "rev-vdW-DF2": 4.23, "RPBE": 2.3, "ωB97M-V": 4.89}, {"member": "NMe₂", "note": "[Al with 2 NMe₂] → [vacancy] + AlF(NMe₂)₂. With 2 NMe₂, 1 of the surface's own O has changed site. That state's energy includes this, on which the methods can differ much. With 2 NMe₂, the Al atom has moved 2.7 Å from its site, and is already partly removed. By a learned potential, the surface with 2 NMe₂ on its Al atom and 2 F fewer is metastable by about 0.4 eV. Its own record lists a doubt.", "r²SCAN+rVV10": 2.17, "HSE06-D3(BJ)": 2.04, "rev-vdW-DF2": 1.67, "RPBE": -0.18, "ωB97M-V": 2.2}, {"member": "OCH₃", "note": "[Al with 2 OCH₃] → [vacancy] + AlF(OCH₃)₂. Its own record lists a doubt.", "r²SCAN+rVV10": 5.4, "HSE06-D3(BJ)": 5.25, "rev-vdW-DF2": 4.57, "RPBE": 2.31, "ωB97M-V": 5.34}, {"member": "OH", "note": "[Al with 2 OH] → [vacancy] + AlF(OH)₂. Its own record lists a doubt.", "r²SCAN+rVV10": 5.18, "HSE06-D3(BJ)": 5.03, "rev-vdW-DF2": 4.36, "RPBE": 2.56, "ωB97M-V": 5.06}, {"member": "OiPr", "note": "[Al with 2 OiPr] → [vacancy] + AlF(OiPr)₂. By a learned potential, the surface with 2 OiPr on its Al atom and 2 F fewer is metastable by about 0.6 eV. Its own record lists a doubt.", "r²SCAN+rVV10": 4.58, "HSE06-D3(BJ)": 4.48, "rev-vdW-DF2": 3.72, "RPBE": 0.83, "ωB97M-V": 4.6}, {"member": "SCH₃", "note": "[Al with 2 SCH₃] → [vacancy] + AlF(SCH₃)₂. By a learned potential, the surface with 2 SCH₃ on its Al atom and 2 F fewer is metastable by about 0.2 eV. Its own record lists a doubt.", "r²SCAN+rVV10": 2.65, "HSE06-D3(BJ)": 2.88, "rev-vdW-DF2": 2.0, "RPBE": -0.47, "ωB97M-V": 2.7}, {"member": "acac", "note": "[Al with 2 acac] → [vacancy] + AlF(acac)₂. With 2 acac, the Al atom has moved 3.1 Å from its site, and is already partly removed. By a learned potential, the surface with 2 acac on its Al atom and 2 F fewer is metastable by about 0.6 eV. Its own record lists a doubt.", "r²SCAN+rVV10": 2.06, "HSE06-D3(BJ)": 2.13, "rev-vdW-DF2": 1.76, "RPBE": 0.06, "ωB97M-V": 2.14}, {"member": "acnac", "note": "[Al with 2 acnac] → [vacancy] + AlF(acnac)₂. With 2 acnac, the Al atom has moved 3.0 Å from its site, and is already partly removed. Its own record lists a doubt.", "r²SCAN+rVV10": 2.3, "HSE06-D3(BJ)": 2.39, "rev-vdW-DF2": 1.99, "RPBE": 0.13, "ωB97M-V": 2.41}, {"member": "dmae", "note": "[Al with 2 dmae] → [vacancy] + AlF(dmae)₂. By a learned potential, the surface with 2 dmae on its Al atom and 2 F fewer is metastable by about 0.3 eV. Its own record lists a doubt.", "r²SCAN+rVV10": 3.15, "HSE06-D3(BJ)": 3.23, "rev-vdW-DF2": 2.53, "RPBE": -0.04, "ωB97M-V": 3.26}, {"member": "hfac", "note": "[Al with 2 hfac] → [vacancy] + AlF(hfac)₂. With 2 hfac, the Al atom has moved 3.1 Å from its site, and is already partly removed. Its own record lists a doubt.", "r²SCAN+rVV10": 1.88, "HSE06-D3(BJ)": 1.72, "rev-vdW-DF2": 1.46, "RPBE": -0.44, "ωB97M-V": 1.91}], "agreement": {"margin": 0.03, "all methods but RPBE": {"on_each_member's_sign": {"agree": 20, "disagree": 0}, "on_each_pair's_order": {"agree": 169, "disagree": 10, "too_close_to_tell": 11}}, "all methods": {"on_each_member's_sign": {"agree": 13, "disagree": 7}, "on_each_pair's_order": {"agree": 130, "disagree": 46, "too_close_to_tell": 14}}, "HSE06-D3(BJ) against r²SCAN+rVV10": {"on_each_member's_sign": {"agree": 20, "disagree": 0}, "on_each_pair's_order": {"agree": 176, "disagree": 5, "too_close_to_tell": 9}, "mean_difference": -0.0445, "mean_absolute_difference_as_percent_of_the_mean_size": 3.4, "mean_absolute_difference_in_changes_between_members_as_percent_of_their_mean_size": 11.0}, "rev-vdW-DF2 against r²SCAN+rVV10": {"on_each_member's_sign": {"agree": 20, "disagree": 0}, "on_each_pair's_order": {"agree": 176, "disagree": 7, "too_close_to_tell": 7}, "mean_difference": -0.605, "mean_absolute_difference_as_percent_of_the_mean_size": 19.7, "mean_absolute_difference_in_changes_between_members_as_percent_of_their_mean_size": 16.8}, "ωB97M-V against r²SCAN+rVV10": {"on_each_member's_sign": {"agree": 20, "disagree": 0}, "on_each_pair's_order": {"agree": 185, "disagree": 2, "too_close_to_tell": 3}, "mean_difference": -0.0005, "mean_absolute_difference_as_percent_of_the_mean_size": 2.1, "mean_absolute_difference_in_changes_between_members_as_percent_of_their_mean_size": 7.3}, "RPBE against r²SCAN+rVV10": {"on_each_member's_sign": {"agree": 13, "disagree": 7}, "on_each_pair's_order": {"agree": 135, "disagree": 45, "too_close_to_tell": 10}, "mean_difference": -2.63, "mean_absolute_difference_as_percent_of_the_mean_size": 85.9, "mean_absolute_difference_in_changes_between_members_as_percent_of_their_mean_size": 55.0}}}, {"quantity": "the energy of the whole removal from this site, in eV", "methods_and_checks": ["A model of a step in thermal atomic layer etching. Materials and reagents are varied systematically, so this pair needn't be a known or workable etch. Each value is the energy of its equation's right side less the left, so a large positive one is a very unfavourable step. What isn't in square brackets is a gas. Each gas is the one written molecule, though some would condense or form dimers, as those of Al and Ga do strongly. Plane-wave PAW DFT, with no zero-point terms. Learned potentials proposed the structures, r²SCAN+rVV10 converged them, and any other method is a single point on those. RPBE has no dispersion term, so can put a state that dispersion binds, as it does a large adsorbed molecule, far too high. This sort missed our check against the temperatures at which chlorosilanes and TiCl₄ begin to etch fluoride powders, which tests only an order. Over 17 cases, the energy of an atom's whole removal from one flat face in r²SCAN+rVV10 put 28 of 38 like pairs (74%) in the measured order, where the mark was 75% and chance gives 50%. Those cases rest on seven slabs, and no other ligand or sort of surface was tested. With two or more ligands on the atom, one search alone can miss a far lower form. "], "members": [{"member": "Br", "note": "[surface] + 2 HBr → [vacancy] + AlFBr₂ + 2 HF. Its own record lists a doubt.", "r²SCAN+rVV10": 5.3, "HSE06-D3(BJ)": 4.87, "rev-vdW-DF2": 4.5, "RPBE": 2.84, "ωB97M-V": 5.1}, {"member": "CF₃COO", "note": "[surface] + 2 CF₃COOH → [vacancy] + AlF(CF₃COO)₂ + 2 HF. Its own record lists a doubt.", "r²SCAN+rVV10": 4.77, "HSE06-D3(BJ)": 4.53, "rev-vdW-DF2": 4.05, "RPBE": 2.67, "ωB97M-V": 4.61}, {"member": "CH₃", "note": "[surface] + 2 CH₄ → [vacancy] + AlF(CH₃)₂ + 2 HF. Its own record lists a doubt.", "r²SCAN+rVV10": 8.66, "HSE06-D3(BJ)": 8.14, "rev-vdW-DF2": 7.64, "RPBE": 5.99, "ωB97M-V": 8.34}, {"member": "CH₃COO", "note": "[surface] + 2 CH₃COOH → [vacancy] + AlF(CH₃COO)₂ + 2 HF. Its own record lists a doubt.", "r²SCAN+rVV10": 4.41, "HSE06-D3(BJ)": 4.16, "rev-vdW-DF2": 3.71, "RPBE": 2.36, "ωB97M-V": 4.24}, {"member": "Cl", "note": "[surface] + 2 HCl → [vacancy] + AlFCl₂ + 2 HF. Its own record lists a doubt.", "r²SCAN+rVV10": 5.29, "HSE06-D3(BJ)": 4.91, "rev-vdW-DF2": 4.48, "RPBE": 2.85, "ωB97M-V": 5.1}, {"member": "C₂H₅", "note": "[surface] + 2 C₂H₆ → [vacancy] + AlF(C₂H₅)₂ + 2 HF. Its own record lists a doubt.", "r²SCAN+rVV10": 8.87, "HSE06-D3(BJ)": 8.35, "rev-vdW-DF2": 7.82, "RPBE": 6.24, "ωB97M-V": 8.55}, {"member": "H", "note": "[surface] + 2 H₂ → [vacancy] + AlH₂F + 2 HF. Its own record lists a doubt.", "r²SCAN+rVV10": 8.32, "HSE06-D3(BJ)": 7.71, "rev-vdW-DF2": 7.29, "RPBE": 5.54, "ωB97M-V": 7.93}, {"member": "HCOO", "note": "[surface] + 2 HCOOH → [vacancy] + AlF(HCOO)₂ + 2 HF. Its own record lists a doubt.", "r²SCAN+rVV10": 4.62, "HSE06-D3(BJ)": 4.39, "rev-vdW-DF2": 3.93, "RPBE": 2.56, "ωB97M-V": 4.45}, {"member": "I", "note": "[surface] + 2 HI → [vacancy] + AlFI₂ + 2 HF. Its own record lists a doubt.", "r²SCAN+rVV10": 5.5, "HSE06-D3(BJ)": 5.01, "rev-vdW-DF2": 4.69, "RPBE": 3.0, "ωB97M-V": 5.32}, {"member": "Me₂amd", "note": "[surface] + 2 H(Me₂amd) → [vacancy] + AlF(Me₂amd)₂ + 2 HF. Its own record lists a doubt.", "r²SCAN+rVV10": 5.06, "HSE06-D3(BJ)": 4.67, "rev-vdW-DF2": 4.25, "RPBE": 2.98, "ωB97M-V": 4.89}, {"member": "NH₂", "note": "[surface] + 2 NH₃ → [vacancy] + AlF(NH₂)₂ + 2 HF. Its own record lists a doubt.", "r²SCAN+rVV10": 6.75, "HSE06-D3(BJ)": 6.36, "rev-vdW-DF2": 5.83, "RPBE": 4.31, "ωB97M-V": 6.48}, {"member": "NMe₂", "note": "[surface] + 2 HNMe₂ → [vacancy] + AlF(NMe₂)₂ + 2 HF. Its own record lists a doubt.", "r²SCAN+rVV10": 6.87, "HSE06-D3(BJ)": 6.48, "rev-vdW-DF2": 5.92, "RPBE": 4.55, "ωB97M-V": 6.62}, {"member": "OCH₃", "note": "[surface] + 2 CH₃OH → [vacancy] + AlF(OCH₃)₂ + 2 HF. Its own record lists a doubt.", "r²SCAN+rVV10": 5.86, "HSE06-D3(BJ)": 5.55, "rev-vdW-DF2": 4.97, "RPBE": 3.52, "ωB97M-V": 5.64}, {"member": "OH", "note": "[surface] + 2 H₂O → [vacancy] + AlF(OH)₂ + 2 HF. Its own record lists a doubt.", "r²SCAN+rVV10": 5.79, "HSE06-D3(BJ)": 5.49, "rev-vdW-DF2": 4.92, "RPBE": 3.4, "ωB97M-V": 5.57}, {"member": "OiPr", "note": "[surface] + 2 iPrOH → [vacancy] + AlF(OiPr)₂ + 2 HF. Its own record lists a doubt.", "r²SCAN+rVV10": 5.81, "HSE06-D3(BJ)": 5.49, "rev-vdW-DF2": 4.93, "RPBE": 3.58, "ωB97M-V": 5.58}, {"member": "SCH₃", "note": "[surface] + 2 CH₃SH → [vacancy] + AlF(SCH₃)₂ + 2 HF. Its own record lists a doubt.", "r²SCAN+rVV10": 6.35, "HSE06-D3(BJ)": 5.9, "rev-vdW-DF2": 5.46, "RPBE": 3.89, "ωB97M-V": 6.18}, {"member": "acac", "note": "[surface] + 2 Hacac → [vacancy] + AlF(acac)₂ + 2 HF. Its own record lists a doubt.", "r²SCAN+rVV10": 3.75, "HSE06-D3(BJ)": 3.5, "rev-vdW-DF2": 3.14, "RPBE": 1.93, "ωB97M-V": 3.49}, {"member": "acnac", "note": "[surface] + 2 Hacnac → [vacancy] + AlF(acnac)₂ + 2 HF. Its own record lists a doubt.", "r²SCAN+rVV10": 3.96, "HSE06-D3(BJ)": 3.7, "rev-vdW-DF2": 3.32, "RPBE": 2.14, "ωB97M-V": 3.77}, {"member": "dmae", "note": "[surface] + 2 Hdmae → [vacancy] + AlF(dmae)₂ + 2 HF. Its own record lists a doubt.", "r²SCAN+rVV10": 3.77, "HSE06-D3(BJ)": 3.61, "rev-vdW-DF2": 3.14, "RPBE": 2.29, "ωB97M-V": 3.58}, {"member": "hfac", "note": "[surface] + 2 Hhfac → [vacancy] + AlF(hfac)₂ + 2 HF. Its own record lists a doubt.", "r²SCAN+rVV10": 3.79, "HSE06-D3(BJ)": 3.57, "rev-vdW-DF2": 3.18, "RPBE": 1.99, "ωB97M-V": 3.59}], "agreement": {"margin": 0.03, "all methods but RPBE": {"on_each_member's_sign": {"agree": 20, "disagree": 0}, "on_each_pair's_order": {"agree": 186, "disagree": 1, "too_close_to_tell": 3}}, "all methods": {"on_each_member's_sign": {"agree": 20, "disagree": 0}, "on_each_pair's_order": {"agree": 181, "disagree": 5, "too_close_to_tell": 4}}, "HSE06-D3(BJ) against r²SCAN+rVV10": {"on_each_member's_sign": {"agree": 20, "disagree": 0}, "on_each_pair's_order": {"agree": 186, "disagree": 0, "too_close_to_tell": 4}, "mean_difference": -0.355, "mean_absolute_difference_as_percent_of_the_mean_size": 6.3, "mean_absolute_difference_in_changes_between_members_as_percent_of_their_mean_size": 7.8}, "rev-vdW-DF2 against r²SCAN+rVV10": {"on_each_member's_sign": {"agree": 20, "disagree": 0}, "on_each_pair's_order": {"agree": 186, "disagree": 0, "too_close_to_tell": 4}, "mean_difference": -0.816, "mean_absolute_difference_as_percent_of_the_mean_size": 14.4, "mean_absolute_difference_in_changes_between_members_as_percent_of_their_mean_size": 9.2}, "ωB97M-V against r²SCAN+rVV10": {"on_each_member's_sign": {"agree": 20, "disagree": 0}, "on_each_pair's_order": {"agree": 186, "disagree": 0, "too_close_to_tell": 4}, "mean_difference": -0.223, "mean_absolute_difference_as_percent_of_the_mean_size": 3.9, "mean_absolute_difference_in_changes_between_members_as_percent_of_their_mean_size": 3.7}, "RPBE against r²SCAN+rVV10": {"on_each_member's_sign": {"agree": 20, "disagree": 0}, "on_each_pair's_order": {"agree": 181, "disagree": 4, "too_close_to_tell": 5}, "mean_difference": -2.24, "mean_absolute_difference_as_percent_of_the_mean_size": 39.5, "mean_absolute_difference_in_changes_between_members_as_percent_of_their_mean_size": 21.5}}}]}